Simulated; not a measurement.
{"formula": "CaCrIn5", "space_group": "P4/mmm", "property": "optical response and colour of a metal", "method": {"name": "r²SCAN", "program": "dft", "known_error": "In our tests on 21 metals, its reflectance near 633 nm missed the measured one by 4 percentage points in the median, but by 19 to 28 in copper, TiN and AuAl₂, and in an earlier test by 38 in VN."}, "notes": ["The spectrum is that of independent particles, without local fields or spin–orbit coupling. The free electrons' damping isn't calculated, but taken as 0.1 eV. The transitions between bands are smeared by 0.1 eV, and their lifetimes, which would smooth peaks and dips, are left out.", "A reflectance is a flat surface's at normal incidence, and the colour is that of its mirror reflection in daylight. They and ε are means over polarisations. The film is free-standing and has that mean ε, and the sunlight is AM1.5G. The sphere is far smaller than the wavelength, and a value for a range is a mean over photon energy.", "These are the figures of the magnetic order that is given, and can change much with that order. The plasma energy and colour can be far off if the moments are false.", "The lowest plasmon is taken as the first energy at which ε₁ rises through zero with an ε₂ under 2, or under 5 if that zero is sharp. The strongest peak of energy loss can lie far higher. Over 8 eV ε₁ often grazes zero, so the plasmon can be many eV wide, and another zero could have counted. Its energy hasn't been tested against measurement.", "The remaining notes are on the crystal's structure and ground state.", "r²SCAN puts the magnetic metals Cr, Fe and Co too low in energy beside many of their compounds, so one that has been made can seem unstable, most of all where that element is among its competing phases.", "r²SCAN can give a metal moments that are too large, or that the real one lacks, and can choose the wrong order."], "structure": {"cell": {"a": 4.769, "c": 7.553}, "sites": [["Ca", "1a", 0, 0, 0], ["Cr", "1b", 0, 0, 0.5], ["In", "1c", 0.5, 0.5, 0], ["In", "4i", 0, 0.5, 0.2962]], "relaxed_in": "r²SCAN", "starting_structure": "a calculated one from the Alexandria database"}, "values": {"unscreened_plasma_energy_of_free_electrons_eV": 4.98, "least_unscreened_plasma_energy_over_polarisations_eV": 4.74, "polarisation_of_plasmon_and_onset": "along c", "lowest_plasmon_eV": 11.89, "interband_onset_eV": null, "reflectance_percent": {"450 nm": 68, "550 nm": 68, "633 nm": 68, "650 nm": 68}, "permittivity_at_633_nm": {"ε1": -12, "ε2": 25}, "interband_ε2": {"0.5 eV": 67, "0.75 eV": 63, "1 eV": 56, "1.25 eV": 39, "1.5 eV": 31, "2 eV": 24, "3 eV": 10, "5 eV": 5.0}, "plasmonic_quality_−ε1/ε2_at_633_nm": 0.5, "colour_CIELAB": {"L*": 86, "a*": 1, "b*": 0, "C*": 1}, "sunlight_absorbed_by_an_opaque_piece_percent": 30, "daylight_through_a_10_nm_film_percent": 19, "width_of_hyperbolic_range_eV": 0.0, "absorption_of_a_small_sphere_in_water_um2_per_um3": {"400 to 700 nm": 13, "700 to 1350 nm": 3.6}, "mean_interband_ε2_from_800_to_2500_nm": 50}, "ground_state": {"method": "r²SCAN", "program": "dft", "energy_above_hull_meV_per_atom": 40, "magnetic_order": "ferromagnetic"}, "notes_on_the_results": {"notes": ["The free electrons' plasma energy is 4.98 eV (4.7 across c and 5.4 along c). The plasmon is given for light polarised along c, where the crystal conducts best. With the transitions between bands, the lowest plasmon lies at 11.89 eV, where that polarisation's ε₁ rises through zero and ε₂, with the free electrons' part, is 0.30.", "For light polarised along c, the ε₂ of the transitions between bands is already over 1 at 0.3 eV, the lowest energy that is looked at, so no onset is given. A clear window, in which it stays under 1 just above the plasmon, is looked for only where the plasmon lies under 5 eV.", "At 633 nm, depending on the polarisation, it reflects 66% across c and 71% along c, a contrast of 5 points.", "The absorption of a small sphere of it in water has no strong, clear peak between 0.5 and 5 eV, but rises to 106 μm² per μm³ by 5 eV. The sphere's plasmon needs ε₁ near −3.5 and a small ε₂.", "From 0.65 eV to 0.81 eV, ε₁ is negative for one polarisation and positive for another. But to count as hyperbolic it has to be larger in size than ε₂ in both, and no such range is 0.05 eV wide. Within that stretch it comes nearest at 0.72 eV, where ε is 6.7 + 69i across c and −48 + 67i along c."]}, "run_times": {"this_property": ["r²SCAN single point with independent-particle optics (7 atoms, 512 k-points, 107 bands, k·p interpolation between the k-points, spin-polarised): 3.0 min on 4 vCPUs (Intel Xeon)."]}}